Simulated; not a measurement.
{"formula": "LiAgV2O4F4", "space_group": "P2/c", "property": "band gap under pressure", "method": {"name": "r²SCAN, from cells of slightly less and more volume with the shape and atoms relaxed, at 0 K", "program": "dft", "known_error": "In our tests of r²SCAN on nine mostly stiff crystals without moments, the gap's dE/d ln V was on average 1.0 eV from the measured one and its dE/dP 7 meV per GPa, though a soft crystal's error per GPa can be many times that."}, "notes": ["The remaining notes are on the crystal's structure and ground state.", "r²SCAN puts Cu's and Ag's filled d levels too high, so such a compound's gap is typically 0.8 to 1.5 eV too narrow, and can close."], "values": {"gap_slope_with_pressure_meV_per_GPa": -39.3, "gap_slope_with_log_volume_eV": 2.45, "least_direct_gap_slope_with_log_volume_eV": 2.39, "hydrostatic_bulk_modulus_GPa": 62.3}, "structure": {"cell": {"a": 9.859, "b": 5.718, "c": 4.856, "beta": 91.04}, "sites": [["Li", "2e", 0, 0.162, 0.25], ["Ag", "2f", 0.5, 0.1863, 0.25], ["V", "4g", 0.2477, 0.3312, 0.7483], ["O", "4g", 0.3255, 0.4057, 0.4394], ["O", "4g", 0.3514, 0.1404, 0.8755], ["F", "4g", 0.1147, 0.1408, 0.5987], ["F", "4g", 0.1237, 0.3753, 0.0502]], "relaxed_in": "r²SCAN", "starting_structure": "a measured one from the Crystallography Open Database"}, "ground_state": {"method": "r²SCAN", "program": "dft", "energy_above_hull_meV_per_atom": 0, "band_gap_eV": 1.99, "magnetic_order": "none"}, "notes_on_the_results": {"notes": ["With 2% less and more volume (steps of 0.02 in ln V), and the shape and atoms relaxed, the pressure changes by +1.39 and −1.10 GPa, which is a bulk modulus of 62.3 GPa. Each 1% of volume changes a by 0.30%, b by 0.55% and c by 0.15%, and the angles too.", "The r²SCAN gap changes by −51 meV when squeezed and by +46 meV when stretched, so dE/d ln V is 2.45 eV and dE/dP is −39.3 meV per GPa.", "The least direct gap changes by −50 meV when squeezed and by +46 meV when stretched, so its dE/d ln V is 2.39 eV and its dE/dP is −38.4 meV per GPa."]}, "run_times": {"this_property": ["r²SCAN relaxation in a fixed cell, 9 runs (24 atoms, 144 k-points): from 27 s (5 steps) to 63 s (7 steps) on 16 vCPUs (Intel Xeon), summing to 6.2 min.", "r²SCAN single point with band energies, 3 runs (24 atoms, 36 k-points): from 9 s (bands at 46 k-points) to 18 s (bands at 63 k-points) on 16 vCPUs (Intel Xeon), summing to 42 s.", "Together these used 1.9 vCPU-hours."]}}